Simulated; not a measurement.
{"formula": "Cs2Mo7O22", "space_group": "C2/c", "property": "band gap under pressure", "method": {"name": "r²SCAN, from cells of slightly less and more volume with the shape and atoms relaxed, at 0 K", "program": "dft", "known_error": "In our tests of r²SCAN on nine mostly stiff crystals without moments, the gap's dE/d ln V was on average 1.0 eV from the measured one and its dE/dP 7 meV per GPa, though a soft crystal's error per GPa can be many times that."}, "notes": ["The remaining notes are on the crystal's structure and ground state.", "In a wide-gap oxide of Ti, V, Nb, Ta, Mo or W, the gap in r²SCAN is typically 0 to 15% below the measured edge of absorption, by our tests."], "caution": "Some of these results are doubtful; see the notes after them.", "structure": {"cell": {"a": 22.063, "b": 5.505, "c": 19.591, "beta": 124.51}, "sites": [["Cs", "8f", 0.1507, 0.1629, 0.1742], ["Mo", "4e", 0, 0.1237, 0.25], ["Mo", "8f", 0.0387, 0.2441, 0.9056], ["Mo", "8f", 0.1627, 0.357, 0.8618], ["Mo", "8f", 0.1906, 0.3142, 0.5268], ["O", "8f", 0.0153, 0.0194, 0.1677], ["O", "8f", 0.0216, 0.4751, 0.6423], ["O", "8f", 0.0374, 0.1938, 0.9904], ["O", "8f", 0.0759, 0.198, 0.8204], ["O", "8f", 0.0754, 0.3129, 0.3035], ["O", "8f", 0.1303, 0.0811, 0.4742], ["O", "8f", 0.1329, 0.4208, 0.9563], ["O", "8f", 0.1733, 0.394, 0.7827], ["O", "8f", 0.1913, 0.3439, 0.6141], ["O", "8f", 0.219, 0.3608, 0.4325], ["O", "8f", 0.226, 0.1301, 0.9194]], "relaxed_in": "r²SCAN", "starting_structure": "a measured one from the Crystallography Open Database"}, "values": {"gap_slope_with_pressure_meV_per_GPa": 0.2, "gap_slope_with_log_volume_eV": 0.0, "least_direct_gap_slope_with_log_volume_eV": 0.0, "hydrostatic_bulk_modulus_GPa": 17.8}, "ground_state": {"method": "r²SCAN", "program": "dft", "energy_above_hull_meV_per_atom": 4, "band_gap_eV": 3.12, "magnetic_order": "none"}, "notes_on_the_results": {"notes": ["With 2% less and more volume (steps of 0.02 in ln V), and the shape and atoms relaxed, the pressure changes by +0.40 and −0.31 GPa, which is a bulk modulus of 17.8 GPa. Each 1% of volume changes a by 0.55%, b by 0.05% and c by 0.78%, and the angles too.", "The r²SCAN gap changes by 0 meV when squeezed and by 0 meV when stretched, so dE/d ln V is 0.00 eV and dE/dP is 0.2 meV per GPa.", "The gap stays direct, so the least direct gap has nearly the same slope.", "A slope of under 1 eV in the volume is within the method's error, so even its sign is unsure."]}, "run_times": {"this_property": ["r²SCAN relaxation in a fixed cell, 9 runs (62 atoms, 48 k-points): from 67 s (5 steps) to 4.1 min (8 steps) on 16 vCPUs, summing to 23 min.", "r²SCAN single point with band energies, 3 runs (62 atoms, bands at 27 k-points): from 33 s (16 k-points) to 41 s (24 k-points) on 16 vCPUs (Intel Xeon), summing to 1.9 min.", "Together these used 6.8 vCPU-hours."]}}